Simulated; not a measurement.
{"material": "amorphous SiO₂/largely crystalline HfO₂ with an oxide layer of 50% Ba and 50% Tl", "family": "dipole layers between amorphous silica and largely crystalline hafnia", "design": {"dopant": "Tl", "codopant": "Ba", "share": 50}, "added_cations_1e14_per_cm2": {"Ba": 3.63, "Tl": 3.63}, "method": "Learned potentials made this structure. NEP89 quenched the two films, and PET-MAD relaxed them, and then, with every mass set to 25 u, melted the middle of the stack at 5000 K, held it at 3200 K for 4.5 ps, cooled it to 1400 K in 9 ps and then to 100 K, and relaxed it. r²SCAN at 500 eV (PAW, Γ point, dipole correction) then relaxed it for up to 12 steps, towards 0.12 eV/Å. Atoms tagged 0 stayed where the potentials put them, and those tagged 2 moved as one body. The undoped stacks' and crystalline oxides' values were calculated beforehand in the DFT code, with the same PAW files. A threshold shift is the vacuum step of a blank, which is the same stack with a layer of HfO₂, less this stack's.", "check_against_measurements": "This method missed its check: for six elements, differences between mean shifts were 0.32 V off, where 0.25 was allowed and predicting no change gives 0.44. That supports a large change's direction, and not its size. The other quantities are unchecked. No measured shift was compared for Ba. No measured shift was compared for Tl.", "limits": "There is no silicon channel, gate metal or fixed charge, and the layer was put at the interface by hand. The potentials have no explicit long-range electrostatics. PET-MAD's energies favour large dipoles more than r²SCAN's do, so it probably exaggerates differences between layers. The slab's free faces can set its gap. The melt's height is fixed by an assumed volume for each oxide, which the added thickness mostly repeats.", "note": "This is one small glass. Its step scatters from glass to glass by 0.6 to 1.2 V, depending on the layer, so only the mean of many is a prediction. A state's shares are as the DFT code divides it among the atoms, and another division would give other shares.", "zero_of_the_shifts": "The blank only adds HfO₂ to HfO₂, which should shift nothing, yet its vacuum step lies 0.26 ± 0.05 V from that of the stack with no layer, for an unknown cause. So the zero of these shifts is unsure by about that much, and those from the blank were mostly more negative than the measured ones.", "threshold_shift_of_all_cells_V": {"mean": -1.198, "standard_error": 0.087, "cells": 123, "mean_from_the_stack_with_no_layer": -0.944}, "r2SCAN": {"vacuum_step_hafnia_less_silica_eV": 1.402, "slab_gap_eV": 2.304, "highest_filled_state_shares": {"Si": 0.01, "O": 0.66, "Hf": 0.03, "Tl": 0.29, "Ba": 0.0}, "lowest_empty_state_shares": {"Si": 0.31, "O": 0.67, "Hf": 0.0, "Tl": 0.02, "Ba": 0.0}, "threshold_shift_V": -2.669, "largest_force_left_eV_per_angstrom": 0.099, "dopants": {"Ba": {"effective_coordination_number": 5.82, "oxygen_bond_angstrom": 2.709, "share_of_its_oxygens_on_Si": 0.55, "share_of_its_oxygens_on_Hf": 0.55}, "Tl": {"effective_coordination_number": 4.29, "oxygen_bond_angstrom": 2.719, "share_of_its_oxygens_on_Si": 0.67, "share_of_its_oxygens_on_Hf": 0.39}}, "Si_O_Si_bridges": 43, "oxygens_on_one_Si": 10, "O_O_bonds": 0}, "structure_from_the_learned_potentials": {"cell_angstrom": [10.5, 10.5, 30.0], "elements": "Si O Si O O O O O O Si O O Si O O O Si O O O Si O O O Si O O O O O Si O Si Si Si Si Si Si O O O O O Si Si O O O Si O O Si O Si Si O O Si O Si O O O O Si O O O O O Si O O O O Hf O O O O Hf O O Hf O Hf Hf O O O O O Hf O Hf O Hf O Hf Hf Hf O Hf O Hf O Hf O Hf O O Hf O O Hf O Hf O O O O O O Hf Hf Hf Hf O O O O Hf O O O O O O O O O Hf O O Tl Ba Tl O O O Tl O Ba O Tl Ba O Ba", "tags": "11010110011110111000000011111010111100011100100100101001100110111001000112222112122212121111211211121212221122211211221112111221122222221111221211111111111111", "positions_angstrom": [[4.418, 1.944, 15.896], [3.815, 2.555, 17.283], [9.562, 9.841, 6.787], [9.208, 6.772, 12.913], [8.583, 8.67, 6.179], [0.391, 4.652, 12.801], [1.031, 2.024, 12.482], [3.155, 3.699, 8.342], [9.185, 4.072, 6.082], [3.822, 7.34, 10.774], [4.194, 0.231, 9.77], [1.708, 0.33, 10.331], [6.818, 8.049, 9.959], [2.905, 9.26, 8.074], [2.726, 8.468, 10.431], [5.537, 2.615, 10.358], [2.84, 9.853, 9.604], [1.441, 1.63, 7.777], [7.373, 2.01, 6.261], [2.531, 6.176, 7.792], [7.741, 3.559, 6.713], [5.068, 5.57, 8.071], [2.299, 7.861, 5.851], [6.284, 1.317, 8.533], [1.845, 1.754, 11.14], [1.356, 2.923, 10.087], [7.544, 6.967, 10.945], [5.225, 7.794, 10.098], [8.053, 0.602, 12.509], [8.574, 0.166, 7.804], [6.975, 10.029, 12.015], [7.752, 3.458, 8.368], [2.754, 7.354, 13.683], [6.945, 2.495, 9.484], [4.737, 1.262, 10.904], [7.938, 2.238, 12.341], [7.122, 0.737, 7.276], [2.515, 6.272, 6.174], [0.587, 4.054, 7.797], [2.747, 8.768, 14.443], [5.54, 0.326, 11.972], [3.512, 5.812, 10.17], [2.121, 0.061, 5.873], [1.067, 1.28, 6.208], [0.092, 6.115, 13.58], [4.037, 5.784, 5.697], [10.129, 0.573, 5.874], [9.213, 2.786, 13.144], [3.575, 5.255, 8.626], [0.416, 9.106, 7.298], [6.659, 2.929, 12.91], [7.108, 8.424, 6.878], [0.719, 3.045, 14.981], [5.492, 5.781, 6.511], [1.964, 9.177, 6.748], [7.208, 9.531, 10.486], [3.851, 7.271, 12.374], [1.657, 3.068, 8.514], [7.347, 8.009, 8.437], [0.265, 3.133, 13.487], [6.621, 6.182, 13.433], [6.373, 9.893, 6.718], [1.292, 7.074, 12.986], [3.415, 1.959, 11.556], [7.627, 7.072, 12.622], [0.985, 2.749, 5.499], [1.237, 5.369, 5.626], [8.076, 2.433, 10.657], [6.233, 7.219, 6.245], [6.572, 4.59, 6.185], [0.334, 4.105, 6.197], [7.14, 8.68, 12.929], [0.499, 9.27, 20.427], [2.31, 8.103, 22.68], [0.546, 3.17, 24.495], [4.058, 6.99, 22.967], [5.804, 5.583, 22.481], [0.585, 10.272, 15.931], [3.976, 1.458, 20.754], [7.563, 0.363, 24.432], [7.516, 8.129, 19.105], [4.054, 3.174, 24.493], [0.553, 0.361, 24.438], [4.052, 1.739, 22.969], [7.519, 4.333, 20.741], [0.558, 6.987, 22.973], [7.594, 2.89, 19.276], [7.55, 3.173, 24.491], [7.773, 1.523, 20.769], [3.862, 9.422, 20.316], [8.688, 9.948, 18.64], [3.3, 0.881, 15.396], [9.301, 4.322, 24.068], [4.615, 3.231, 14.958], [5.844, 5.433, 20.365], [2.297, 0.326, 22.483], [9.348, 10.415, 20.474], [5.849, 6.833, 18.788], [5.653, 0.031, 20.412], [2.3, 4.322, 24.068], [2.444, 5.414, 20.284], [5.802, 2.854, 22.673], [2.451, 9.918, 16.344], [4.051, 5.614, 24.434], [0.548, 1.736, 22.966], [4.065, 8.422, 24.495], [9.214, 5.517, 20.232], [8.17, 1.861, 17.568], [5.803, 4.324, 24.062], [7.558, 8.422, 24.493], [5.809, 8.106, 22.672], [2.022, 0.004, 20.3], [4.182, 4.273, 20.703], [9.301, 5.582, 22.488], [4.133, 7.921, 18.94], [2.71, 6.522, 18.65], [9.311, 9.575, 24.064], [9.312, 8.104, 22.68], [8.966, 6.814, 18.73], [9.368, 3.893, 19.049], [7.451, 9.413, 20.748], [0.563, 8.419, 24.501], [5.903, 1.404, 18.947], [4.149, 2.852, 19.235], [6.999, 0.217, 17.439], [7.554, 1.738, 22.962], [5.811, 9.572, 24.063], [7.521, 6.821, 20.821], [4.096, 6.776, 20.827], [5.806, 0.33, 22.481], [7.549, 5.615, 24.44], [7.558, 6.989, 22.968], [4.055, 0.363, 24.437], [2.3, 2.85, 22.683], [9.307, 0.329, 22.477], [2.295, 5.578, 22.485], [2.159, 0.181, 18.307], [2.29, 3.779, 19.091], [0.579, 6.124, 20.751], [5.847, 9.406, 18.706], [0.552, 5.611, 24.445], [2.31, 9.572, 24.069], [3.728, 8.511, 17.074], [9.3, 2.857, 22.675], [0.239, 9.879, 13.63], [5.552, 7.963, 15.266], [9.706, 5.05, 10.405], [7.374, 8.845, 16.749], [0.461, 1.339, 20.688], [5.872, 3.973, 18.829], [9.91, 7.981, 16.691], [0.116, 5.974, 15.137], [4.632, 4.439, 12.848], [3.373, 6.177, 14.575], [7.177, 3.655, 15.367], [0.27, 2.027, 17.444], [5.79, 1.033, 16.064], [2.262, 4.902, 16.443]]}, "structure_after_r2SCAN": {"cell_angstrom": [10.5, 10.5, 30.0], "elements": "Si O Si O O O O O O Si O O Si O O O Si O O O Si O O O Si O O O O O Si O Si Si Si Si Si Si O O O O O Si Si O O O Si O O Si O Si Si O O Si O Si O O O O Si O O O O O Si O O O O Hf O O O O Hf O O Hf O Hf Hf O O O O O Hf O Hf O Hf O Hf Hf Hf O Hf O Hf O Hf O Hf O O Hf O O Hf O Hf O O O O O O Hf Hf Hf Hf O O O O Hf O O O O O O O O O Hf O O Tl Ba Tl O O O Tl O Ba O Tl Ba O Ba", "tags": "11010110011110111000000011111010111100011100100100101001100110111001000112222112122212121111211211121212221122211211221112111221122222221111221211111111111111", "positions_angstrom": [[4.307, 1.693, 15.721], [3.703, 2.264, 17.12], [9.562, 9.841, 6.787], [9.223, 6.612, 12.875], [8.583, 8.67, 6.179], [0.452, 4.544, 12.873], [1.005, 1.937, 12.463], [3.155, 3.699, 8.342], [9.185, 4.072, 6.082], [3.856, 7.3, 10.778], [4.228, 0.187, 9.778], [1.722, 0.288, 10.302], [6.85, 8.021, 9.969], [2.905, 9.26, 8.074], [2.761, 8.418, 10.408], [5.529, 2.581, 10.357], [2.87, 9.819, 9.618], [1.441, 1.63, 7.777], [7.373, 2.01, 6.261], [2.531, 6.176, 7.792], [7.741, 3.559, 6.713], [5.068, 5.57, 8.071], [2.299, 7.861, 5.851], [6.284, 1.317, 8.533], [1.848, 1.696, 11.143], [1.389, 2.884, 10.086], [7.612, 6.928, 10.901], [5.26, 7.742, 10.1], [8.079, 0.532, 12.512], [8.574, 0.166, 7.804], [7.0, 9.96, 12.028], [7.752, 3.458, 8.368], [2.72, 7.19, 13.62], [6.943, 2.48, 9.49], [4.758, 1.215, 10.931], [7.924, 2.158, 12.326], [7.122, 0.737, 7.276], [2.515, 6.272, 6.174], [0.587, 4.054, 7.797], [2.697, 8.583, 14.386], [5.557, 0.251, 11.972], [3.514, 5.784, 10.163], [2.121, 0.061, 5.873], [1.067, 1.28, 6.208], [0.122, 6.03, 13.596], [4.037, 5.784, 5.697], [10.129, 0.573, 5.874], [9.192, 2.778, 13.063], [3.575, 5.255, 8.626], [0.416, 9.106, 7.298], [6.618, 2.794, 12.874], [7.108, 8.424, 6.878], [0.612, 2.852, 14.995], [5.492, 5.781, 6.511], [1.964, 9.177, 6.748], [7.232, 9.504, 10.483], [3.882, 7.213, 12.364], [1.657, 3.068, 8.514], [7.347, 8.009, 8.437], [0.236, 3.014, 13.489], [6.614, 6.071, 13.31], [6.373, 9.893, 6.718], [1.291, 6.93, 12.856], [3.417, 1.89, 11.559], [7.658, 6.985, 12.586], [0.985, 2.749, 5.499], [1.237, 5.369, 5.626], [8.075, 2.35, 10.636], [6.233, 7.219, 6.245], [6.572, 4.59, 6.185], [0.334, 4.105, 6.197], [7.184, 8.589, 12.898], [0.363, 8.894, 20.169], [2.117, 7.703, 22.527], [0.354, 2.77, 24.342], [3.866, 6.589, 22.813], [5.612, 5.183, 22.328], [0.486, 10.003, 15.883], [3.796, 1.071, 20.606], [7.37, -0.037, 24.278], [7.34, 7.768, 18.878], [3.862, 2.774, 24.34], [0.361, -0.04, 24.284], [3.86, 1.338, 22.815], [7.317, 3.944, 20.624], [0.366, 6.586, 22.82], [7.397, 2.528, 19.171], [7.358, 2.772, 24.338], [7.551, 1.111, 20.623], [3.692, 9.044, 20.185], [8.538, 9.646, 18.478], [3.191, 0.642, 15.205], [9.108, 3.922, 23.915], [4.502, 3.03, 14.847], [5.658, 5.065, 20.21], [2.104, -0.074, 22.33], [9.187, 10.011, 20.33], [5.673, 6.47, 18.597], [5.511, -0.336, 20.267], [2.108, 3.921, 23.915], [2.261, 5.028, 20.142], [5.61, 2.454, 22.52], [2.361, 9.712, 16.256], [3.859, 5.213, 24.281], [0.356, 1.336, 22.813], [3.872, 8.021, 24.342], [9.012, 5.155, 20.11], [7.996, 1.581, 17.409], [5.611, 3.923, 23.909], [7.366, 8.022, 24.34], [5.617, 7.706, 22.518], [1.889, -0.344, 20.177], [3.999, 3.881, 20.544], [9.109, 5.182, 22.334], [3.974, 7.562, 18.812], [2.544, 6.146, 18.503], [9.119, 9.174, 23.911], [9.12, 7.704, 22.526], [8.821, 6.461, 18.561], [9.179, 3.535, 18.951], [7.295, 9.001, 20.566], [0.371, 8.019, 24.347], [5.732, 1.051, 18.799], [3.968, 2.47, 19.095], [6.847, -0.096, 17.297], [7.361, 1.338, 22.809], [5.619, 9.171, 23.91], [7.327, 6.434, 20.632], [3.92, 6.388, 20.661], [5.614, -0.071, 22.328], [7.357, 5.215, 24.287], [7.366, 6.589, 22.814], [3.863, -0.037, 24.283], [2.107, 2.45, 22.53], [9.115, -0.071, 22.323], [2.102, 5.178, 22.332], [2.101, -0.017, 18.205], [2.094, 3.392, 18.951], [0.392, 5.756, 20.576], [5.666, 9.06, 18.559], [0.36, 5.211, 24.292], [2.118, 9.172, 23.915], [3.54, 8.223, 16.982], [9.108, 2.456, 22.521], [0.136, 9.676, 13.649], [5.448, 7.715, 15.188], [9.755, 5.011, 10.561], [7.195, 8.549, 16.634], [0.274, 0.952, 20.538], [5.698, 3.617, 18.677], [10.631, 7.604, 17.449], [0.188, 5.997, 15.15], [4.665, 4.345, 12.806], [3.314, 5.962, 14.453], [7.074, 3.386, 15.525], [0.128, 1.764, 17.485], [5.686, 0.791, 15.888], [2.289, 4.569, 16.32]]}, "run_times": ["melt and quench of 2 cells with the learned potential PET-MAD, 64 runs (158 atoms): 1,939 to 5,186 s each on 4 vCPUs (AMD EPYC, Intel Xeon).", "r²SCAN relaxation, 123 runs (158 atoms): 122 to 1,612 s each on 16 vCPUs (AMD EPYC, Intel Xeon).", "HSE06 single point, 4 runs (158 atoms): 371 to 1,193 s each on 16 vCPUs (AMD EPYC, Intel Xeon)."]}